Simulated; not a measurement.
{"film": "amorphous In–Zn oxide (In:Zn = 1:3)", "defect": "an oxygen vacancy", "series": "Oxygen vacancies in amorphous In–Zn oxide (In:Zn = 1:3), from site to site", "method": "Plane-wave PAW DFT in our DFT code, at the one k-point (¼, ¼, ¼) and at the film's own fixed lattice. r²SCAN found the structures, with the middle of a smooth cutoff at 330 eV in the searches and then at 540 eV. HSE06, DD-PBE0 and HISS are single points at those structures, at 510 eV. DD-PBE0 has 1/ε∞ = 0.252 of exact exchange, by the film's calculated ε∞, and HISS is a double range-separated hybrid. An even number of electrons was relaxed without spin, and then tested for a lower magnetic state in r²SCAN, but in the hybrids only at saddles with a narrow gap. \"HSE06, relaxed\" is no single point, but has each structure converged again in HSE06. At each charge DFT relaxed starting structures about the site, and for a full shell that stayed there a learned potential proposed more. The lowest form at the site was taken, which needn't be the lowest in the cell. Where hops were searched, it then settled, step by step, into any lower minimum that it reaches with its electrons kept, either over less than 0.2 eV or, if that minimum is no hop away, by a way no higher than its lowest hop. Values are for the settled form unless they say otherwise. A vacancy lies at that O site of the perfect film which is left over when all O are matched to those by the least movement, so it can move while trapped electrons stay on some of the same metals. An ionised one often settles at another site, and its main level then includes that move. Annealing, which wasn't done, would let an ionised one find lower sites and the glass close up further about it, and so raise its levels. A formation energy has the Fermi level at the conduction edge, counts O from ½O₂ and H from ½H₂ at rest, and has Kumagai and Oba's correction for a charge's images. A level (q/q′) is the Fermi level at which those charges tie. Levels are counted from the same method's conduction edge in the perfect cell, with its atoms at rest, so a negative one is in the gap and a positive one in the band. That edge is at Γ, from a 2×2×2 mesh. Electrons that spread over more than a quarter of the atoms are the band's, and give no value. Atoms' shares and charges, lengths and harmonic wavenumbers are r²SCAN's. A free energy adds the ideal gas and three modes for each atom that comes or goes, and no other change in the film's vibrations or edges. To see whether the glass itself had relaxed, each full shell's form was undone, with any missing O put back in the best of up to 25 holes. A form one hop away wasn't, and may include such a gain. It's the end of one of the lowest few hops, and others may end lower. In, Ga and Zn count as bonded to O within 2.65, 2.35 and 2.5 Å, and to H within 2.45, 2.2 and 2.25. A bond to O is broken or made if it passes that by 0.15 Å on both sides. Coordinates are in Å from the O, the vacant site, the H or the middle of two H.", "film's_making": "The film is modelled by 7 cubic, periodic and stoichiometric cells of 153 atoms, with no surface and no hydrogen of their own. A learned potential cooled each from a melt, at 30 K/ps from 1,900 to 700 K, at no pressure. Most compositions were cooled more slowly, but those like this one then tend to crystallise. 3 more of this film's cells were dropped for beginning to crystallise. r²SCAN relaxed the cells to zero pressure, though a cube keeps a shear stress of about 1 GPa, and aged them: it put a vacancy (neutral, and +2) or a proton at each O, or a hydride beside each metal atom, relaxed, undid that and relaxed again, and kept any form that was over 0.04 eV lower with no O–O or metal–metal bond. A wider search can still find lower ones. A sputtered or ALD film isn't made so, and its structure may differ.", "known_errors": "At 34 sites r²SCAN's search was repeated with twice the effort and another seed. Of their 60 forms, 49 kept their energy within 0.05 eV. Seven came out lower, by up to 0.4 eV (about 30% of r²SCAN's gap), and four higher, by up to 0.75. Forms in five compositions were relaxed again in cells eight times as large, in r²SCAN at the lower cutoff and with no new search. Some bare vacancies then gave their electrons to the band, and fell by 0.4 to 1.5 eV (30% of r²SCAN's gap or more), so the small cell can hold forms that a film wouldn't. They were all three neutral ones whose filled level lay within 0.3 eV of the conduction edge, three of 13 from there to 0.7, and seven of nine at +1 within 0.6, but none of 13 deeper forms. With electrons kept at the defect, 39 levels moved by 0.05 eV (root mean square; 4% of that gap), and 81 formation energies by 0.06, but 20 others, in which more than five atoms move over 0.5 Å, by 0.18 (15%). At the same structures, 16 r²SCAN levels differed in VASP by 0.04 eV, and 40 formation energies by 0.07 (root mean squares; 3 and 5% of the gap). From each method's conduction edge, 29 levels lay on average 0.57 eV higher in r²SCAN than in the RPA with G₀W₀'s edge, and 0.40 higher in HSE06 (19 and 14% of G₀W₀'s gap). DD-PBE0's and HISS's differed from the RPA's by 2 and 5% of it (root mean squares), though their gaps are 17% wider. Where the ionised vacancy barely stays at its site, how far it settles depends on the search. ", "lab_check": "We found no measured thermodynamic level or formation energy of this defect in an amorphous film, so those and their trends with composition are unchecked. In crystalline ZnO, each method makes the vacancy deep, with no stable +1 charge, as is observed. Its filled level's depth there was 32% (1.0 eV) less than its absorption peak's energy in HSE06, which misses our bar of 0.8 eV, and 9 to 11% less in DD-PBE0 and HISS. With no bar set, 53 neutral vacancies' filled levels in amorphous InGaZnO₄ were compared with the mean optical depths of states in two sorts of transistor, which were put down to vacancies only by comparison with DFT. On average HSE06's were 17 and 31% too shallow, DD-PBE0's 36 and 13% too deep, and HISS's within 15%. HSE06's gap of amorphous InGaZnO₄ is 21% under measured ones, and DD-PBE0's and HISS's are 8 to 9% over.", "cell": {"atoms": "In18 Zn54 O81", "side_Å": 12.27, "film's_density_g/cm³": 6.03}, "site": "cell 2, site 130 (InZn3), an O that was chosen at random, apart from its cell's others", "that_O_in_the_perfect_film": {"its_metals_(and_how_many_O_each_has)": "Zn at 1.95 Å (5 O), Zn at 2.00 Å (5 O), Zn at 2.03 Å (4 O), In at 2.05 Å (5 O)", "Bader_charge_e": -1.26, "electron's_potential_energy_over_the_mean_at_O_eV": -0.43, "atoms_within_3.5_Å_xyz": "O 0.00 0.00 0.00; Zn 0.08 0.60 1.86; Zn -1.81 0.36 -0.78; Zn -0.31 -2.00 0.08; In 1.70 0.34 -1.10; O -2.01 -1.66 -0.99; O -2.33 0.54 1.60; O 0.93 -1.53 -2.39; O -0.80 -2.07 2.01; O -0.40 2.59 1.55; O 2.08 0.04 2.25; O -1.22 0.59 -2.79; Zn -0.99 -1.57 -2.71; O 3.12 -1.05 -0.53; O 2.87 1.97 -0.28; Zn 2.85 -1.54 1.31"}, "cell's_gap_eV": {"r²SCAN": 0.87, "HSE06": 1.97, "DD-PBE0": 2.68, "HISS": 2.86, "HSE06, relaxed": 2.02}, "calculated_static_permittivity_in_the_correction": 13.3, "charges": [{"charge": "+2", "starting_structures": "23, of which 7 went to another place or bonding", "has_settled_at_another_O_site": {"its_metals_(and_how_many_O_each_has)": "Zn at 2.07 Å (4 O), Zn at 2.11 Å (5 O), In at 2.12 Å (5 O), In at 2.24 Å (6 O)", "Bader_charge_e": -1.29, "electron's_potential_energy_over_the_mean_at_O_eV": 0.08}, "from_the_chosen_site_Å": 3.8, "film's_change": {"furthest_move": "O by 2.64 Å", "move_over_0.5_Å": "5 O and 3 Zn", "bonds_broken": "4 In–O and 8 Zn–O", "bonds_made": "2 In–O and 7 Zn–O"}, "atoms_within_3.5_Å_xyz": "In -0.92 0.26 1.98; Zn 0.21 2.33 -0.77; Zn 2.31 0.58 0.72; O 0.97 1.10 2.06; O -0.60 -1.89 1.72; O 0.90 -0.05 -2.47; In -0.27 -1.75 -1.98; O -1.00 2.40 0.70; O 1.49 -2.42 -0.75; O 2.07 2.26 -0.33; In 1.33 -2.61 1.36; O -1.80 -2.61 -0.89; O -2.91 0.70 1.62; O 2.72 -1.05 1.78", "formation_energy_eV": {"r²SCAN": 2.83, "HSE06": 2.93, "DD-PBE0": 3.56, "HISS": 3.81, "HSE06, relaxed": 2.97}, "of_which_the_images'_correction_in_r²SCAN_eV": 0.39, "a_lower_form_one_hop_away": {"hop": "the vacancy moves", "barrier_in_r²SCAN_eV": 0.6, "formation_energy_eV": {"r²SCAN": 2.57, "HSE06": 2.75, "DD-PBE0": 3.38, "HISS": 3.68, "HSE06, relaxed": 2.76}}, "formation_energy_at_the_chosen_site,_before_it_settles_eV": {"r²SCAN": 3.33, "HSE06": 3.54, "DD-PBE0": 4.17, "HISS": 4.52, "HSE06, relaxed": 3.58}}, {"charge": "+1", "starting_structures": "5, of which 1 gave electrons to the conduction band", "trapped_electrons": {"of_the_highest_filled_level": "In with 4 O has 23% (and gains 0.43 e), Zn with 4 O has 6% (and gains 0.09 e), Zn with 5 O has 4% (and gains 0.06 e)", "closest_of_those_metals": "In–Zn at 3.12 Å, against 3.39 in the perfect film"}, "film's_change": {"furthest_move": "Zn by 1.12 Å", "move_over_0.5_Å": "3 Zn and 3 O", "bonds_broken": "3 In–O and 4 Zn–O", "bonds_made": "1 In–O and 5 Zn–O"}, "trapped_electrons'_Kohn–Sham_level_eV": {"r²SCAN": -0.31, "HSE06": -0.81, "DD-PBE0": -1.46, "HISS": -1.32, "HSE06, relaxed": -0.84}, "formation_energy_eV": {"r²SCAN": 3.51, "HSE06": 3.52, "DD-PBE0": 3.85, "HISS": 4.33, "HSE06, relaxed": 3.55}, "of_which_the_images'_correction_in_r²SCAN_eV": 0.09}, {"charge": "0", "starting_structures": "34", "trapped_electrons": {"of_the_highest_filled_level": "In with 3 O has 21% (and gains 0.79 e), Zn with 3 O has 9% (and gains 0.19 e), Zn with 5 O has 6% (and gains 0.13 e)", "closest_of_those_metals": "In–Zn at 2.93 Å, against 3.39 in the perfect film"}, "film's_change": {"furthest_move": "Zn by 1.13 Å", "move_over_0.5_Å": "3 Zn, 2 O and 1 In", "bonds_broken": "2 In–O and 4 Zn–O", "bonds_made": "5 Zn–O"}, "atoms_within_3.5_Å_xyz": "In 1.39 0.59 -0.78; Zn 0.02 0.36 1.80; Zn -1.70 0.33 -0.83; Zn 0.75 -2.15 -0.30; O -0.21 -1.92 1.45; O -2.16 0.44 1.62; O -2.17 -1.64 -0.83; O 2.54 -1.26 -0.47; O 0.69 -1.75 -2.34; O -0.41 2.54 1.56; O -1.25 0.55 -2.78; O 2.15 0.02 2.26; Zn -1.19 -1.77 -2.61; Zn -2.06 -2.62 0.98", "trapped_electrons'_Kohn–Sham_level_eV": {"r²SCAN": -0.46, "HSE06": -1.05, "DD-PBE0": -1.72, "HISS": -1.56, "HSE06, relaxed": -1.14}, "formation_energy_eV": {"r²SCAN": 3.35, "HSE06": 3.09, "DD-PBE0": 3.12, "HISS": 3.6, "HSE06, relaxed": 3.1}}], "level_(+2/0)_from_the_conduction_edge_eV": {"r²SCAN": 0.26, "HSE06": 0.08, "DD-PBE0": -0.22, "HISS": -0.1, "HSE06, relaxed": 0.06}, "that_level_with_the_lower_forms_one_hop_away_eV": {"r²SCAN": 0.39, "HSE06": 0.17, "DD-PBE0": -0.13, "HISS": -0.04, "HSE06, relaxed": 0.17}, "stable_charge_at_the_conduction_edge,_before_any_hop": {"r²SCAN": "+2", "HSE06": "+2", "DD-PBE0": "0", "HISS": "0", "HSE06, relaxed": "+2"}, "those_methods_agree_on_it": false, "levels_with_every_charge_at_the_chosen_site_eV": {"(+2/0)": {"r²SCAN": 0.01, "HSE06": -0.22, "DD-PBE0": -0.53, "HISS": -0.46, "HSE06, relaxed": -0.24}, "(+2/+1)": {"r²SCAN": 0.17, "HSE06": -0.02, "DD-PBE0": -0.32, "HISS": -0.19, "HSE06, relaxed": -0.04}, "(+1/0)": {"r²SCAN": -0.16, "HSE06": -0.42, "DD-PBE0": -0.74, "HISS": -0.72, "HSE06, relaxed": -0.45}}, "correlation_energy_U_there,_the_second_electron's_level_less_the_first's_eV": {"r²SCAN": -0.33, "HSE06": -0.41, "DD-PBE0": -0.42, "HISS": -0.54, "HSE06, relaxed": -0.41}, "notes": ["At charge +1, in r²SCAN, the highest filled level lies over the conduction edge or within 0.6 eV of it, so in a larger cell the band may take its electrons."], "note_on_the_runs": "A run of rough relaxations has up to four, with the time of all and the steps of the longest.", "run_times": ["rough r²SCAN relaxations of a search, in our DFT code, 48 runs (152 to 153 atoms): 42 to 635 s each on 8 vCPUs (AMD EPYC).", "relaxations with a learned potential, and not DFT, 2 runs (152 atoms): 5 to 6 s each on one shared H100.", "r²SCAN relaxation and single point, in our DFT code, 6 runs (152 to 153 atoms): 145 to 281 s each on 8 vCPUs (AMD EPYC).", "single points in HSE06, DD-PBE0, HISS, with the search for lower states, in our DFT code, 5 runs (152 to 153 atoms): 32 to 85 s each on one H200.", "HSE06 relaxation and single point, in our DFT code, 5 runs (152 to 153 atoms): 16 to 34 s each on one H200.", "rough r²SCAN relaxations of a search, in our DFT code, 2 runs (152 atoms): 117 to 206 s each on 4 vCPUs (AMD EPYC).", "the molecule O₂ in each method, in our DFT code (2 atoms): 72 s on one H200.", "r²SCAN force constants by finite differences, in our DFT code (153 atoms): 233 s on 8 vCPUs (AMD EPYC).", "r²SCAN relaxation and single point, in our DFT code (153 atoms): 11 s on one H200.", "single points in r²SCAN, HSE06, DD-PBE0, HISS, with the search for lower states, in our DFT code (153 atoms): 89 s on one H200.", "single points in HSE06, with the search for lower states, in our DFT code (153 atoms): 28 s on one H200."]}